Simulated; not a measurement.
{"material": "Ni(001) on Nb₂O₅(110) (B-type pentoxide structure)", "family": "metal films on oxides and halides", "design": {"metal": "Ni(001)", "substrate": "Nb2O5(110)"}, "interface": "Ni(001) on Nb₂O₅(110) (B-type pentoxide structure)", "metal_structure": "fcc", "model": "A clean film on a clean face, at 0 K. It is strained to a common cell with at least six of its atoms to a layer, and never to a smaller one or a multiple of that, even where the two lattices match, so it usually meets the face at many different sites. The work of adhesion is the work to part them, or twice the metal's surface energy if that is less. The contact angle follows from it by the Young–Dupré equation.", "method": "r²SCAN+rVV10 with PAW at 450 eV, in the DFT code. The learned potential PET-MAD searched for the face's reconstruction and the film's placing, and DFT relaxed the lowest that it found, with the ceramic's lower half held and the film's outer layers rigid. There is no dipole correction. Each material's crystal and surface energy, and an insulator's band edges, were calculated once beforehand, and aren't among this design's timed runs.", "check_against_measurements": {"summary": "The work of adhesion was compared with published wetting, mostly read at second hand (Harding 1970, Ogino 1973, Li 1992, Gladkikh 2015, and others). Nearly all is of liquid drops, whose works were divided by 0.78, the median ratio of the liquids' measured tensions to the calculated surface energies. On 46 pairs, changes were 0.73 J/m² off, against 0.84 for predicting none, but changes of substrate alone were no better than predicting none, and Fe, Co and Ni on silica came out about 1 J/m² too low. So the least change is supported only for a change of metal. A single contact angle, fitted to all pairs, does better, at 0.60. Pairs that reacted in the laboratory were left out, though some are allowed here, such as Ti on MgO. The angle was not scored, and the height and the barrier are unchecked. Three pairs that were found later, on Y₂O₃ and BaTiO₃, were missed by 0.4 to 0.6 J/m², and leave those figures nearly as they are. Only 16 of the listed crystals were compared, so the rest are unchecked, as are films of Sb, Bi and compounds.", "properties": {"work of adhesion": {"bar": "missed, with an error in a change of 0.73 J/m² where at most 0.45 was allowed, and 73% of signs right where 80% were needed", "least_change_taken_as_resolved": "0.8 J/m²"}}, "failed": {"a work of adhesion's change between two substrates": "an error in a change of 0.68 J/m², against a bar of 0.45 and 0.60 for predicting no change"}}, "warnings": ["A barrier below about 1 eV may be no barrier at all, since r²SCAN's Fermi level stops near its own conduction edge, which lies up to 0.8 eV below HSE06's.", "The pair was screened for reactions by a potential with no spin, which can miss this metal's.", "There is no Hubbard U, and no spin unless the metal is a magnet, so electrons that pass to the oxide's cations are poorly described."], "work_of_adhesion_J_per_m2": 1.58, "work_to_part_J_per_m2": 1.58, "work_to_part_before_sides_relax_J_per_m2": 2.53, "work_to_part_by_PET_MAD_J_per_m2": 1.24, "given_back_as_sides_relax_J_per_m2": {"film": 0.28, "ceramic": 0.67}, "contact_angle_degrees": 117, "metal_surface_energy_J_per_m2": 2.91, "ceramic_surface_energy_mean_of_both_faces_J_per_m2": 1.24, "first_layer_above_highest_ceramic_atom_angstrom": 1.53, "first_layer_to_nearest_ceramic_atom": {"Ni–O": {"least_angstrom": 1.89, "mean_angstrom": 2.17, "film_atoms": 6, "film_atoms_near_the_least": 5, "near_means_within_angstrom": 0.35}, "Ni–Nb": {"least_angstrom": 2.51, "mean_angstrom": 2.88, "film_atoms": 6, "film_atoms_near_the_least": 4, "near_means_within_angstrom": 0.35}}, "in_the_top_angstrom_of_a_cell_of_the_bare_face": "2 O and 1 Nb", "area_angstrom2": 36.8, "film_principal_strains": [0.0537, -0.0314], "angle_as_laid_between_film_shortest_in_plane_bond_and_face_shortest_repeat_degrees": 27.5, "k_mesh": [5, 4, 1], "electron_barrier_with_HSE06_edges_eV": 0.71, "ceramic_HSE06_gap_on_its_mesh_eV": 4.18, "barrier_range_over_the_middle_atoms_eV": 0.69, "barrier_definition": "The bulk's HSE06 conduction edge, lined up on the electrostatic potential at the slab's middle atoms, less the slab's r²SCAN+rVV10 Fermi level. The range is the span of those atoms' line-ups. That span is between single sites of a thin, relaxed slab, and isn't the mean's error. In 173 test designs the innermost atoms alone moved the mean by at most about 0.25 eV.", "bulk_HSE06_and_r2SCAN_edges_seconds_on_16_CPUs": 34, "crystals": ["Nb₂O₅ is indexed in C2/c, with a = 12.775 Å, b = 4.868 Å, c = 5.549 Å, β = 105.1°, as DFT relaxed it. It started from the Crystallography Open Database's entry 1528678, which PET-MAD relaxed first."], "structure_relaxed_by_PET_MAD": {"cell_angstrom": [[5.549, 0.0, 0.0], [-1.66, 6.631, 0.0], [0.0, 0.0, 26.069]], "elements": ["O", "Nb", "O", "O", "O", "Nb", "O", "O", "Nb", "O", "O", "O", "Nb", "O", "O", "Nb", "O", "O", "O", "Nb", "O", "O", "Nb", "O", "O", "O", "Nb", "O", "Ni", "Ni", "Ni", "Ni", "Ni", "Ni", "Ni", "Ni", "Ni", "Ni", "Ni", "Ni", "Ni", "Ni", "Ni", "Ni", "Ni", "Ni", "Ni", "Ni", "Ni", "Ni", "Ni", "Ni"], "positions_angstrom": [[-0.349, 4.59, 5.5], [0.198, 2.82, 6.123], [0.238, 0.98, 5.635], [2.701, 0.565, 6.574], [1.877, 3.055, 6.653], [-0.657, 6.073, 6.728], [4.564, 2.692, 7.504], [3.436, 5.454, 7.614], [2.927, 1.779, 7.975], [0.596, 5.135, 8.11], [1.062, 0.92, 8.455], [3.86, 0.566, 9.093], [2.033, 5.09, 9.238], [2.501, 3.235, 9.247], [-0.196, 2.941, 10.415], [0.14, 1.153, 10.164], [3.899, 5.543, 10.335], [1.103, 5.22, 10.994], [1.634, 1.038, 11.248], [-0.823, 4.434, 11.602], [4.432, 0.758, 11.709], [3.2, 3.483, 12.071], [2.901, 0.104, 12.407], [0.218, 3.099, 13.336], [-0.597, 5.653, 13.057], [1.986, 5.357, 13.649], [2.027, 3.356, 13.579], [2.672, 1.421, 13.792], [2.747, 7.28, 15.485], [6.115, 8.347, 15.545], [3.898, 9.475, 15.284], [1.831, 10.527, 15.598], [5.344, 11.759, 15.438], [4.726, 5.912, 15.086], [3.164, 5.636, 17.142], [6.535, 6.673, 17.164], [4.429, 7.777, 17.084], [2.333, 8.906, 17.176], [5.67, 10.004, 17.149], [3.621, 11.165, 17.087], [2.717, 7.255, 18.836], [6.139, 8.36, 18.836], [4.013, 9.465, 18.836], [1.887, 10.57, 18.836], [5.309, 11.675, 18.836], [4.843, 6.15, 18.836], [3.132, 5.597, 20.569], [6.554, 6.702, 20.569], [4.428, 7.807, 20.569], [2.302, 8.912, 20.569], [5.724, 10.018, 20.569], [3.598, 11.123, 20.569]]}, "structure_relaxed_by_DFT": {"cell_angstrom": [[5.549, 0.0, 0.0], [-1.66, 6.631, 0.0], [0.0, 0.0, 26.069]], "elements": ["O", "Nb", "O", "O", "O", "Nb", "O", "O", "Nb", "O", "O", "O", "Nb", "O", "O", "Nb", "O", "O", "O", "Nb", "O", "O", "Nb", "O", "O", "O", "Nb", "O", "Ni", "Ni", "Ni", "Ni", "Ni", "Ni", "Ni", "Ni", "Ni", "Ni", "Ni", "Ni", "Ni", "Ni", "Ni", "Ni", "Ni", "Ni", "Ni", "Ni", "Ni", "Ni", "Ni", "Ni"], "positions_angstrom": [[-0.349, 4.59, 5.5], [0.198, 2.82, 6.123], [0.238, 0.98, 5.635], [2.701, 0.565, 6.574], [1.877, 3.055, 6.653], [-0.657, 6.073, 6.728], [4.564, 2.692, 7.504], [3.436, 5.454, 7.614], [2.927, 1.779, 7.975], [0.596, 5.135, 8.11], [1.062, 0.92, 8.455], [3.86, 0.566, 9.093], [2.033, 5.09, 9.238], [2.501, 3.235, 9.247], [-0.201, 2.944, 10.342], [0.134, 1.148, 10.168], [3.893, 5.547, 10.301], [1.108, 5.238, 10.95], [1.626, 1.07, 11.26], [-0.806, 4.427, 11.577], [4.414, 0.764, 11.677], [3.231, 3.48, 12.038], [2.89, 0.122, 12.424], [0.225, 3.154, 13.195], [-0.6, 5.702, 12.987], [1.97, 5.347, 13.573], [2.021, 3.364, 13.534], [2.82, 1.448, 13.823], [2.59, 7.414, 15.34], [5.87, 8.374, 15.493], [3.78, 9.613, 15.222], [1.643, 10.572, 15.606], [5.172, 11.807, 15.393], [4.563, 5.962, 15.037], [2.982, 5.739, 17.061], [6.349, 6.729, 17.118], [4.227, 7.842, 17.052], [2.134, 8.946, 17.132], [5.484, 10.058, 17.108], [3.434, 11.222, 17.065], [2.524, 7.313, 18.815], [5.947, 8.418, 18.815], [3.821, 9.523, 18.815], [1.694, 10.628, 18.815], [5.117, 11.734, 18.815], [4.651, 6.208, 18.815], [2.94, 5.655, 20.548], [6.362, 6.76, 20.548], [4.236, 7.866, 20.548], [2.11, 8.971, 20.548], [5.532, 10.076, 20.548], [3.406, 11.181, 20.548]]}, "run_times": ["search of a film's placings with PET-MAD (52 atoms): 49 s on 16 vCPUs (Intel Xeon).", "r²SCAN+rVV10 relaxation of a slab, 5 runs (24 to 52 atoms): 64 to 605 s each on 16 vCPUs (AMD EPYC).", "r²SCAN+rVV10 levels of a slab (52 atoms): 339 s on 16 vCPUs (Intel Xeon)."]}